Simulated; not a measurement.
{"material": "HfO2 with Al on 12.5% of the cation sites, Si on 6.25% of the cation sites and compensating vacancies on 3.12% of the O sites, stress-free", "wanted": "its permittivity, stiffness and piezoelectric constants", "series": ["Fluorite oxides with 4 Al on cation sites, 2 Si on cation sites and 2 anion vacancies, in a cell of 32 formula units, stress-free: the host changes", "HfO2 with 2n Al on cation sites, n Si on cation sites and n anion vacancies, in a cell of 32 formula units, stress-free: the number n changes", "HfO2 with 4 X on cation sites, 2 Si on cation sites and 2 anion vacancies, in a cell of 32 formula units, stress-free: the element X changes", "HfO2 with 4 Al on cation sites, 2 X on cation sites and 2 anion vacancies, in a cell of 32 formula units, stress-free: the element X changes"], "method": "Plane-wave PAW DFT in our DFT code, at 0 K, in a neutral periodic cell of 32 formula units, Hf26Al4Si2O62, with a smooth cutoff centred at 570 eV (510 in HSE06). Structures were searched with the learned potential PET-MAD, and relaxed on the forces of r²SCAN+rVV10. The cations are in one fixed quasi-random arrangement. Vacancies and guest anions are on the lowest sites that a search of each stress-free phase found. The search for the tetragonal phase leans against forms in which Hf and Zr lose their eighth bond, so such a form can lie lower. The cell's edges are relaxed and its angles held, but for the monoclinic one. Values in r²SCAN, PBEsol, LDA and HSE06 are each relaxed again in that functional, on its own lattice. Gaps are between the last filled and the first empty level on four k-points that include Γ, after a search for lower electronic states. Optical permittivities and Born charges are by perturbation theory, on k-points that our DFT code refines. The ions' harmonic response, the stiffness and the Berry phases are by finite differences on the k-point (¼, ¼, ¼), and in HSE06 on those four points.", "definitions": "Permittivities are relative and at fixed strain, stiffnesses are at fixed field, and piezoelectric constants are the proper ones. All are those of one domain, with no part from moving walls, hopping defects or a change of phase. Axes 1, 2 and 3 are x, y and z, which lie along or near each cell's a, b and c. In the polar phase a is the long axis, and c points along the polarisation as counted from the fluorite structure. The tetragonal phase has a cell like the fluorite's, and its fourfold axis is that of its largest shift, which is usually a. d33f is along c, with the plane across it clamped. A mean is a third of the trace. The effective polar frequency is that at which one vibration with all the Born charges' strength would give the ions' part of the permittivity. The shifts are means along axis 3, for a field or a strain along it, and linearity is tested only there. Coordinations are Hoppe's effective ones.", "known_errors": ["Mean errors of r²SCAN+rVV10 against measurements at room temperature, with marks that were set beforehand: monoclinic and polar fluorites' static permittivity, 17% on 4 values (mark 25%); bulk yttria-stabilised zirconia's static permittivity, 21% on 4 values (mark 20%) and 44% on 1 change with doping, which misses; doped tetragonal and cubic films' static permittivity, 41% on 6 values (mark 25%), which misses; yttria-stabilised zirconia's optical permittivity, 9% on 1 value (mark 10%).", "For HfO2 and its alloys alone, the sizes were off by these amounts: static permittivity −31 to +145% (8 values).", "For ZrO2 and its alloys alone, the sizes were off by these amounts: static permittivity −11 to +27% (6 values); optical permittivity +9% (1 value).", "Laboratories differ by up to about half on these permittivities. Stiffnesses, piezoelectric constants, strained films and uncompensated vacancies weren't checked against measurements.", "Against denser k-meshes, in one or two doped cells, the semilocal permittivities, stiffnesses and e33 moved by 0.2% at most, and the shears' e by under 2%, but the one k-point splits tetragonal HfO2's two equal principal values by up to 6%.", "In 16 polar cells VASP, along our DFT code's patterns of shifts, differed on average by 2.9% in the ions' part of ε33, 3.7% in e33 and 0.6% in C33.", "In 3 doped hafnias, the standard deviation between two or three quasi-random arrangements was 0 to 2% in the monoclinic phase's mean static permittivity, 1 to 5% in the polar one's, 18 to 39% in the tetragonal one's and 7 to 43% in e33.", "In 5 doped zirconias, the standard deviation between two or three quasi-random arrangements was 0 to 1% in the monoclinic phase's mean static permittivity, 1 to 10% in the polar one's, 2 to 7% in the tetragonal one's and 3 to 32% in e33."], "doubts": ["Some of these results are doubtful; see the notes after them."], "phases": {"polar orthorhombic (Pca2₁)": {"mean_static_permittivity": {"r²SCAN+rVV10": 23.1, "r²SCAN": 23.7, "PBEsol": 24.1, "LDA": 24.4, "HSE06": 23.7}, "static_permittivity_11_22_33": {"r²SCAN+rVV10": [17.9, 24.1, 27.3], "r²SCAN": [18.4, 25.0, 27.7], "PBEsol": [18.8, 25.6, 27.9], "LDA": [18.0, 25.0, 30.3], "HSE06": [18.5, 24.5, 28.1]}, "mean_optical_permittivity": {"r²SCAN+rVV10": 4.4, "r²SCAN": 4.37, "PBEsol": 4.77, "LDA": 4.79, "HSE06": 4.12}, "e33_C_per_m2": {"r²SCAN+rVV10": -1.68, "r²SCAN": -1.53, "PBEsol": -1.48, "LDA": -1.71, "HSE06": -1.53}, "e31_C_per_m2": {"r²SCAN+rVV10": -0.99, "r²SCAN": -1.45, "PBEsol": -0.84, "LDA": 0.28, "HSE06": -1.65}, "e32_C_per_m2": {"r²SCAN+rVV10": -1.5, "r²SCAN": -1.4, "PBEsol": -1.4, "LDA": -1.56, "HSE06": -1.35}, "e15_C_per_m2": {"r²SCAN+rVV10": -0.22, "r²SCAN": -0.4, "PBEsol": -0.21, "LDA": -0.06, "HSE06": -0.61}, "e24_C_per_m2": {"r²SCAN+rVV10": 1.03, "r²SCAN": 0.83, "PBEsol": 1.01, "LDA": 1.29, "HSE06": 0.62}, "d33_pm_per_V": {"r²SCAN+rVV10": -4.3, "r²SCAN": -3.2, "PBEsol": -3.5, "LDA": -5.8, "HSE06": -3.0}, "d31_pm_per_V": {"r²SCAN+rVV10": 0.1, "r²SCAN": -3.4, "PBEsol": 0.1, "LDA": 8.0, "HSE06": -5.4}, "d32_pm_per_V": {"r²SCAN+rVV10": -3.3, "r²SCAN": -2.0, "PBEsol": -3.1, "LDA": -6.1, "HSE06": -0.9}, "d15_pm_per_V": {"r²SCAN+rVV10": -4.4, "r²SCAN": -10.2, "PBEsol": -4.5, "LDA": -0.8, "HSE06": -22.5}, "d24_pm_per_V": {"r²SCAN+rVV10": 16.6, "r²SCAN": 12.5, "PBEsol": 17.1, "LDA": 25.0, "HSE06": 8.9}, "d33f_pm_per_V": {"r²SCAN+rVV10": -5.37, "r²SCAN": -4.7, "PBEsol": -4.55, "LDA": -5.04, "HSE06": -4.46}, "C11_C22_C33_GPa": {"r²SCAN+rVV10": [300, 353, 345], "r²SCAN": [275, 349, 338], "PBEsol": [282, 336, 332], "LDA": [301, 355, 356], "HSE06": [256, 349, 332]}, "C23_C13_C12_GPa": {"r²SCAN+rVV10": [119, 105, 134], "r²SCAN": [114, 89, 123], "PBEsol": [115, 101, 129], "LDA": [125, 126, 149], "HSE06": [109, 77, 117]}, "C44_C55_C66_GPa": {"r²SCAN+rVV10": [71, 48, 90], "r²SCAN": [72, 40, 82], "PBEsol": [66, 46, 82], "LDA": [64, 51, 88], "HSE06": [72, 29, 77]}, "Hill_bulk_and_shear_moduli_GPa": {"r²SCAN+rVV10": [190, 80], "r²SCAN": [178, 76], "PBEsol": [181, 75], "LDA": [201, 77], "HSE06": [168, 69]}, "gap_eV": {"r²SCAN+rVV10": 4.35, "r²SCAN": 4.42, "PBEsol": 3.87, "LDA": 3.84, "HSE06": 5.56}, "lattice_constants_A": {"r²SCAN+rVV10": [5.232, 4.976, 5.005], "r²SCAN": [5.252, 4.988, 5.02], "PBEsol": [5.23, 4.979, 5.007], "LDA": [5.174, 4.94, 4.964], "HSE06": [5.253, 4.991, 5.026]}, "what_explains_them_in_r²SCAN+rVV10": {"volume_per_cation_site_A3": 32.57, "density_g_per_cm3": 9.235, "by_element": {"Al": {"coordination": 4.7, "bond_A": 1.885, "bader_charge_e": 2.59, "mean_born_charge_e": 3.31, "shift_against_O_pm_per_MV_per_cm": 0.53, "shift_against_O_pm_per_percent_of_strain": -1.14}, "Hf": {"coordination": 6.2, "bond_A": 2.104, "bader_charge_e": 2.72, "mean_born_charge_e": 5.06, "shift_against_O_pm_per_MV_per_cm": 1.14, "shift_against_O_pm_per_percent_of_strain": -1.28}, "Si": {"coordination": 5.0, "bond_A": 1.732, "bader_charge_e": 3.31, "mean_born_charge_e": 3.86, "shift_against_O_pm_per_MV_per_cm": 0.42, "shift_against_O_pm_per_percent_of_strain": -0.16}, "O": {"coordination": 2.9, "bond_A": 2.03, "bader_charge_e": -1.41, "mean_born_charge_e": -2.46}}, "largest_shear_stress_that_the_held_shape_leaves_GPa": 1.8, "anions'_mean_polar_shift_A": 0.175, "vacancies'_and_guest_anions'_sites": [{"what": "anion vacancy", "bonded_sites": ["Hf", "Hf", "Hf", "Si"], "nearest_dopant_A": 2.1, "nearest_vacancy_A": 5.6}, {"what": "anion vacancy", "bonded_sites": ["Al", "Hf", "Hf", "Hf"], "nearest_dopant_A": 2.1, "nearest_vacancy_A": 5.6}], "effective_polar_frequency_per_cm": 285, "ions'_part_of_the_permittivity_33": {"linear": 22.9, "between fields of ±1 MV/cm": 23.1}, "with_the_ions_clamped": {"e33_C_per_m2": 0.42, "C33_GPa": 448}, "ions'_part_of_e33_C_per_m2": {"linear": -2.1, "between strains of ±0.5%": -2.14}}}, "tetragonal (P4₂/nmc)": {"mean_static_permittivity": {"r²SCAN+rVV10": 25.4, "r²SCAN": 25.8, "PBEsol": 27.1, "LDA": 26.9, "HSE06": 24.8}, "static_permittivity's_principal_values": {"r²SCAN+rVV10": [18.0, 24.7, 33.6], "r²SCAN": [17.9, 24.9, 34.4], "PBEsol": [19.0, 26.5, 35.9], "LDA": [21.2, 26.4, 33.1], "HSE06": [17.8, 24.0, 32.7]}, "mean_optical_permittivity": {"r²SCAN+rVV10": 4.4, "r²SCAN": 4.36, "PBEsol": 4.76, "LDA": 4.8, "HSE06": 4.12}, "Hill_bulk_and_shear_moduli_GPa": {"r²SCAN+rVV10": [179, 51]}, "gap_eV": {"r²SCAN+rVV10": 4.7, "r²SCAN": 4.73, "PBEsol": 4.18, "LDA": 4.01, "HSE06": 5.9}, "lattice_constants_A": {"r²SCAN+rVV10": [5.182, 4.99, 5.009], "r²SCAN": [5.209, 4.999, 5.024], "PBEsol": [5.179, 4.993, 5.011], "LDA": [5.104, 4.958, 4.962], "HSE06": [5.208, 5.001, 5.027]}, "share_of_Hf_and_Zr_with_eight_bonds_of_those_that_vacancies_allow": {"r²SCAN+rVV10": 0.62, "r²SCAN": 0.36, "PBEsol": 0.62, "LDA": 0.67, "HSE06": 0.36}, "what_explains_them_in_r²SCAN+rVV10": {"volume_per_cation_site_A3": 32.38, "density_g_per_cm3": 9.29, "by_element": {"Al": {"coordination": 4.6, "bond_A": 1.844, "bader_charge_e": 2.59, "mean_born_charge_e": 3.17, "shift_against_O_pm_per_MV_per_cm": 0.9}, "Hf": {"coordination": 6.3, "bond_A": 2.114, "bader_charge_e": 2.73, "mean_born_charge_e": 5.08, "shift_against_O_pm_per_MV_per_cm": 1.31}, "Si": {"coordination": 4.0, "bond_A": 1.657, "bader_charge_e": 3.31, "mean_born_charge_e": 3.65, "shift_against_O_pm_per_MV_per_cm": 0.47}, "O": {"coordination": 2.7, "bond_A": 2.01, "bader_charge_e": -1.42, "mean_born_charge_e": -2.45}}, "largest_shear_stress_that_the_held_shape_leaves_GPa": 0.5, "anions'_mean_tetragonal_shift_along_a_b_c_A": [0.36, 0.07, 0.04], "vacancies'_and_guest_anions'_sites": [{"what": "anion vacancy", "bonded_sites": ["Hf", "Hf", "Hf", "Si"], "nearest_dopant_A": 2.0, "nearest_vacancy_A": 7.1}, {"what": "anion vacancy", "bonded_sites": ["Al", "Al", "Hf", "Hf"], "nearest_dopant_A": 2.0, "nearest_vacancy_A": 7.1}], "effective_polar_frequency_per_cm": 267, "ions'_part_of_the_permittivity_33": {"linear": 27.9, "between fields of ±1 MV/cm": 28.2}}}, "monoclinic (P2₁/c)": {"mean_static_permittivity": {"r²SCAN+rVV10": 16.8, "r²SCAN": 17.0, "PBEsol": 18.1, "LDA": 17.7, "HSE06": 16.5}, "static_permittivity's_principal_values": {"r²SCAN+rVV10": [14.9, 17.2, 18.3], "r²SCAN": [15.2, 17.5, 18.4], "PBEsol": [16.0, 18.5, 19.9], "LDA": [15.5, 18.3, 19.2], "HSE06": [14.9, 16.9, 17.6]}, "mean_optical_permittivity": {"r²SCAN+rVV10": 4.27, "r²SCAN": 4.24, "PBEsol": 4.61, "LDA": 4.64, "HSE06": 4.0}, "Hill_bulk_and_shear_moduli_GPa": {"r²SCAN+rVV10": [191, 82]}, "gap_eV": {"r²SCAN+rVV10": 4.66, "r²SCAN": 4.68, "PBEsol": 4.01, "LDA": 3.91, "HSE06": 5.82}, "lattice_constants_A": {"r²SCAN+rVV10": [5.295, 5.065, 5.054], "r²SCAN": [5.313, 5.081, 5.067], "PBEsol": [5.286, 5.065, 5.071], "LDA": [5.226, 5.016, 5.035], "HSE06": [5.313, 5.088, 5.07]}, "what_explains_them_in_r²SCAN+rVV10": {"angles_deg": [90.0, 90.0, 99.1], "volume_per_cation_site_A3": 33.46, "density_g_per_cm3": 8.989, "by_element": {"Al": {"coordination": 4.8, "bond_A": 1.871, "bader_charge_e": 2.59, "mean_born_charge_e": 3.23, "shift_against_O_pm_per_MV_per_cm": 0.47}, "Hf": {"coordination": 6.3, "bond_A": 2.103, "bader_charge_e": 2.72, "mean_born_charge_e": 5.01, "shift_against_O_pm_per_MV_per_cm": 0.57}, "Si": {"coordination": 4.4, "bond_A": 1.701, "bader_charge_e": 3.3, "mean_born_charge_e": 3.91, "shift_against_O_pm_per_MV_per_cm": 0.23}, "O": {"coordination": 2.9, "bond_A": 2.021, "bader_charge_e": -1.41, "mean_born_charge_e": -2.44}}, "largest_shear_stress_that_the_held_shape_leaves_GPa": 1.8, "vacancies'_and_guest_anions'_sites": [{"what": "anion vacancy", "bonded_sites": ["Al", "Hf", "Si"], "nearest_dopant_A": 2.0, "nearest_vacancy_A": 2.8}, {"what": "anion vacancy", "bonded_sites": ["Al", "Hf", "Si"], "nearest_dopant_A": 2.0, "nearest_vacancy_A": 2.8}], "effective_polar_frequency_per_cm": 343, "ions'_part_of_the_permittivity_33": {"linear": 12.9, "between fields of ±1 MV/cm": 12.9}}}}, "changes": {"from": "HfO2, stress-free", "the polar phase's mean static permittivity": {"r²SCAN+rVV10": 2.2, "r²SCAN": 2.1, "PBEsol": 1.8, "LDA": 3.3, "HSE06": 2.9, "methods_agree_on_the_sign": "yes"}, "the polar phase's e33, in C/m²": {"r²SCAN+rVV10": -0.28, "r²SCAN": -0.26, "PBEsol": -0.14, "LDA": -0.24, "HSE06": -0.23, "methods_agree_on_the_sign": "yes"}, "the polar phase's d33 with its plane clamped, in pm/V": {"r²SCAN+rVV10": -1.95, "r²SCAN": -1.6, "PBEsol": -1.13, "LDA": -1.4, "HSE06": -1.35, "methods_agree_on_the_sign": "yes"}, "the tetragonal phase's mean static permittivity": {"r²SCAN+rVV10": -54.2, "r²SCAN": -96.3, "PBEsol": -58.3, "LDA": -29.3, "HSE06": -56.5, "methods_agree_on_the_sign": "yes"}, "the monoclinic phase's mean static permittivity": {"r²SCAN+rVV10": -0.5, "r²SCAN": -0.6, "PBEsol": -0.1, "LDA": 0.2, "HSE06": -0.5, "methods_agree_on_the_sign": "too close to tell"}}, "r²SCAN+rVV10_structure_of_the_polar_phase": {"cell_A": [[10.463, 0.0, 0.0], [0.0, 9.952, 0.0], [0.0, 0.0, 10.009]], "fractional_positions": {"Al": "0.9674 0.0026 0.9933; 0.4766 0.5238 0.4802; 0.5210 0.2326 0.2232; 0.2704 0.5196 0.7195", "Hf": "0.9878 0.0015 0.4953; 0.0158 0.7570 0.7550; 0.0085 0.7615 0.2398; 0.9728 0.4866 0.0055; 0.9895 0.4985 0.5059; 0.0122 0.2606 0.7591; 0.0101 0.2594 0.2608; 0.7704 0.9983 0.7365; 0.7612 0.0003 0.2399; 0.7400 0.7476 0.9924; 0.7370 0.7636 0.5043; 0.7572 0.4926 0.2670; 0.7226 0.2538 0.0061; 0.7297 0.2847 0.5151; 0.4831 0.9747 0.9839; 0.5059 0.0282 0.4701; 0.5197 0.7615 0.2470; 0.4790 0.4900 0.0308; 0.5153 0.2564 0.7518; 0.2556 0.0032 0.7584; 0.2632 0.9943 0.2519; 0.2307 0.7500 0.9966; 0.2278 0.7526 0.4874; 0.2655 0.4797 0.2661; 0.2129 0.2407 0.0207; 0.2411 0.2658 0.5239", "Si": "0.7941 0.4899 0.7425; 0.5558 0.6678 0.7706", "O": "0.8443 0.8468 0.8547; 0.8975 0.8651 0.6160; 0.8588 0.8606 0.3672; 0.8953 0.8680 0.1077; 0.9250 0.5824 0.8190; 0.8133 0.5971 0.5974; 0.9269 0.5950 0.3329; 0.8160 0.5937 0.0910; 0.8336 0.3717 0.8745; 0.8920 0.3762 0.6385; 0.8659 0.3571 0.3834; 0.8766 0.3508 0.1304; 0.9301 0.0960 0.8367; 0.8309 0.1151 0.5821; 0.9208 0.0954 0.3276; 0.8223 0.0956 0.0707; 0.5815 0.8118 0.8541; 0.6420 0.9160 0.6033; 0.6150 0.9024 0.3555; 0.6433 0.8851 0.1030; 0.6891 0.5962 0.8305; 0.5633 0.6578 0.6057; 0.6794 0.6661 0.3355; 0.5778 0.6442 0.0871; 0.5591 0.3511 0.9182; 0.6680 0.3898 0.6838; 0.6216 0.4333 0.4238; 0.6236 0.3762 0.1582; 0.6693 0.1290 0.8417; 0.5721 0.1814 0.5767; 0.6612 0.1622 0.3380; 0.5716 0.1319 0.0869; 0.3400 0.8654 0.8707; 0.3694 0.8709 0.3951; 0.3927 0.8479 0.1219; 0.4351 0.5827 0.8341; 0.3303 0.6023 0.5715; 0.4291 0.6018 0.3241; 0.3101 0.5792 0.0801; 0.3602 0.3597 0.6958; 0.3663 0.3827 0.4208; 0.3799 0.3380 0.1414; 0.4260 0.0957 0.8290; 0.3360 0.0856 0.5806; 0.4228 0.1157 0.3127; 0.3179 0.0786 0.0693; 0.0900 0.8955 0.8903; 0.1547 0.8855 0.6302; 0.1092 0.8917 0.3762; 0.1532 0.8698 0.1393; 0.1816 0.6459 0.8148; 0.0660 0.6659 0.5716; 0.1739 0.6493 0.3229; 0.0601 0.6533 0.0653; 0.0985 0.3753 0.8990; 0.1389 0.4117 0.6396; 0.1158 0.3874 0.3909; 0.1273 0.3876 0.1425; 0.1811 0.1654 0.8346; 0.0800 0.1561 0.5920; 0.1764 0.1553 0.3389; 0.0658 0.1336 0.0882"}}, "notes_on_the_results": {"doubts": ["In HSE06 the polar cell lies 26% of the way from the pure phase to the monoclinic phase, so its piezoelectric constants can be far from an undistorted one's.", "The polar phase's softest strain has a modulus of 46 GPa in r²SCAN+rVV10, 39 GPa in r²SCAN, 45 GPa in PBEsol, 50 GPa in LDA and 28 GPa in HSE06, so the constants d that involve it are uncertain.", "In every method the tetragonal cell has distorted with the cell's own period, and only 36 to 67% of the Hf and Zr that could have eight bonds keep them. That can halve its permittivity."]}, "run_times": ["one phase's search with PET-MAD, and its r²SCAN+rVV10 relaxations in our DFT code, 6 runs (94 atoms): 758 to 3,822 s each on 8 vCPUs (AMD EPYC, Intel Xeon).", "r²SCAN+rVV10 relaxations and responses to fields and strains, for 3 phases, in our DFT code (94 atoms): 3,068 s on 16 vCPUs (AMD EPYC).", "the phases relaxed again in r²SCAN, in our DFT code, with steps from PET-MAD (94 atoms): 650 s on 8 vCPUs (Intel Xeon).", "r²SCAN relaxations and responses to fields and strains, for 3 phases, in our DFT code (94 atoms): 3,697 s on 16 vCPUs (Intel Xeon 6975P-C).", "the phases relaxed again in PBEsol, in our DFT code, with steps from PET-MAD (94 atoms): 278 s on 8 vCPUs (AMD EPYC).", "PBEsol relaxations and responses to fields and strains, for 3 phases, in our DFT code (94 atoms): 2,230 s on 16 vCPUs (Intel Xeon).", "the phases relaxed again in LDA, in our DFT code, with steps from PET-MAD (94 atoms): 394 s on 8 vCPUs (AMD EPYC).", "LDA relaxations and responses to fields and strains, for 3 phases, in our DFT code (94 atoms): 1,115 s on 16 vCPUs (AMD EPYC 9R45).", "HSE06 relaxations and responses to fields and strains, for 3 phases, in our DFT code (94 atoms): 15,677 s on 16 vCPUs (AMD EPYC)."]}